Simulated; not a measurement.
{"formula": "Ba2Pd3Sn5", "space_group": "Ibam", "property": "electric field gradients and quadrupole couplings", "method": {"name": "r²SCAN", "program": "our DFT code", "known_error": "In our tests on 74 crystals, 83 quadrupole couplings of various elements lay typically 10% from the measured ones, and within 25% four times in five, though small ones can be far off."}, "notes": ["The gradients are for atoms at rest. Vzz is the tensor's principal value of largest size. A coupling is the size of eQVzz/h, for the isotope's tabulated quadrupole moment Q (Stone, IAEA, INDC(NDS)-0833, 2021). A site's number counts its element's sites in the structure's order.", "Spin–orbit coupling is left out, which can move the gradients at and beside Sn. In our tests it moved some heavy elements' by next to nothing, and Bi's in Bi₂Se₃ by over half."], "caution": "Some of these results are doubtful; see the notes after them.", "values": {"sites": {"Ba": {"Vzz_1e21_V_per_m2": 2.91, "asymmetry": 0.41, "Vzz_axis": "at 59° to its shortest bond (to Sn)", "isotope": "137Ba", "quadrupole_coupling_size_MHz": 16.6, "highest_NQR_line_MHz": 8.54}, "Pd1": {"Vzz_1e21_V_per_m2": 1.69, "asymmetry": 0.46, "isotope": "105Pd", "quadrupole_coupling_size_MHz": 26.9, "highest_NQR_line_MHz": 7.78}, "Pd2": {"Vzz_1e21_V_per_m2": -2.23, "asymmetry": 0.16, "isotope": "105Pd", "quadrupole_coupling_size_MHz": 35.6, "highest_NQR_line_MHz": 10.6}, "Sn1": {"Vzz_1e21_V_per_m2": -9.19, "asymmetry": 0.15}, "Sn2": {"Vzz_1e21_V_per_m2": -16.5, "asymmetry": 0.1}, "Sn3": {"Vzz_1e21_V_per_m2": -10.9, "asymmetry": 0.24}}}, "structure": {"cell": {"a": 11.296, "b": 13.393, "c": 6.755}, "sites": [["Ba", "8j", 0.2423, 0.3667, 0], ["Pd", "4a", 0, 0, 0.25], ["Pd", "8j", 0.1157, 0.6287, 0], ["Sn", "4b", 0.5, 0, 0.25], ["Sn", "8g", 0, 0.245, 0.25], ["Sn", "8j", 0.1451, 0.1033, 0]], "relaxed_in": "r²SCAN", "starting_structure": "a calculated one from the Alexandria database"}, "ground_state": {"method": "r²SCAN", "program": "our DFT code", "energy_above_hull_meV_per_atom": 3, "magnetic_order": "none"}, "notes_on_the_results": {"notes": ["The gradient at Pd1 and Pd2 is what is left of large parts that cancel. In our repeats of gradients over 0.3 × 10²¹ V/m² that passed our other checks, our DFT code's and VASP's sizes differed by over a quarter at 3 of 36 sites of Pd and 12 of 55 of Pt.", "At Pd1, Pd2, Sn1, Sn2 and Sn3, a coarser mesh of k-points may change the gradient by up to a quarter, or by 0.04 × 10²¹ V/m² where it is small."]}, "run_times": {"this_property": ["Our DFT code, r²SCAN single point with electric field gradients, 2 runs (20 atoms): 30 s (192 k-points) and 35 s (360 k-points) on 16 vCPUs (Intel Xeon)."]}}